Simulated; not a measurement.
{"formula": "TlH2Cl3", "space_group": "C2/c", "property": "refractive index and optical absorption", "method": {"name": "r²SCAN by independent particles, moved to HSE06's gap, without excitons, local fields, phonons or spin–orbit coupling", "program": "dft", "known_error": "In our tests on 54 crystals with direct gaps over 1.2 eV, it missed the refractive index measured below the gap by 3% on average, while Abbe numbers were about a quarter too high, and absorption near the edge was often only half the measured."}, "notes": ["If p, d or f levels of Tl form a band edge, spin–orbit coupling mixes them, which can shrink the spread between polarisations.", "The onsets share the error of HSE06's gap. In our tests on ten halides of Tl or Pb, HSE06 without spin–orbit coupling missed the measured gap by 0.3 eV on average, either way.", "In our tests on five halides of Tl or Pb, HSE06's gap with the coupling was 0.4 to 1.0 eV narrower than the measured one.", "Coordinates of k are in the reciprocal axes of the conventional cell.", "The remaining notes are on the crystal's structure and ground state.", "Without spin–orbit coupling, the gap in r²SCAN of a halide of Tl or Pb is typically about 10% too narrow.", "With spin–orbit coupling a gap in r²SCAN is usually too narrow, so it needn't be nearer the real one than the gap without."], "caution": "Some of these results are doubtful; see the notes after them.", "values": {"refractive_index_at_long_wavelengths": 1.81, "electronic_permittivity": 3.26, "refractive_index_at_589_nm": 1.85, "refractive_index_at_589_nm_by_polarisation": {"at 40° from c": 1.76, "along b": 1.88, "at 16° from a": 1.89}, "birefringence_at_long_wavelengths": 0.116, "birefringence_at_589_nm": 0.121, "abbe_number": 30, "onset_of_direct_absorption_at_1_per_μm_eV": 5.65, "onset_above_band_gap_eV": 0.24, "onset_of_direct_absorption_at_10_per_μm_eV": 5.77, "direct_absorption_at_589_nm_per_μm": 0, "efficiency_of_an_ideal_solar_cell_0.5_μm_thick_by_direct_absorption_percent": 0.0}, "structure": {"cell": {"a": 11.044, "b": 7.788, "c": 6.975, "beta": 113.88}, "sites": [["Tl", "4e", 0, 0.2225, 0.25], ["H", "8f", 0.1264, 0.3321, 0.733], ["Cl", "4e", 0, 0.8263, 0.25], ["Cl", "8f", 0.2021, 0.5542, 0.183]], "relaxed_in": "r²SCAN", "starting_structure": "a calculated one from the Alexandria database"}, "ground_state": {"method": "r²SCAN", "program": "dft", "energy_above_hull_meV_per_atom": 5, "magnetic_order": "none"}, "notes_on_the_results": {"notes": ["Every transition is moved up by 0.56 eV, which makes the least direct gap 5.65 eV, as in HSE06. The band gap in HSE06 is 5.41 eV, and without phonons nothing is absorbed between the two.", "The transition across r²SCAN's least direct gap, at the zone-boundary point k = (0.5, 0.5, −0.5), is allowed: its Kane energy 2|p|²/m is 2.59 eV, as a mean over polarisations.", "Some polarisation reaches 1 per μm at 5.65 eV, and at 5.79 eV all of them do, a spread of 0.14 eV. The first polarisation lies along c and the last nearly perpendicular to the bc plane, 82° apart.", "Up to 13 eV, the mean ε₂, smoothed by 0.1 eV, has peaks of 6.9 at 7.1 eV, 4.7 at 8.5 eV and 2.7 at 11.7 eV.", "Spin–orbit coupling, which is left out, narrows the least direct gap by 0.41 eV, and may move the onsets by as much.", "The remaining notes are on the crystal's structure and ground state.", "The crystal's relaxation moved far from the starting structure."]}, "run_times": {"this_property": ["HSE06 single point with band energies (12 atoms, 3×3×3 k-mesh, bands at 6 k-points): 9 s on 16 vCPUs (AMD EPYC).", "r²SCAN single point with independent-particle optics (12 atoms, 60 k-points, 88 bands, k·p interpolation between the k-points): 30 s on 4 vCPUs (AMD EPYC).", "r²SCAN single point with independent-particle optics (12 atoms, 60 k-points, 1 k-point for the optics, 30 empty bands): 8 s on 4 vCPUs (AMD EPYC).", "Together these used 4.9 vCPU-minutes."]}}